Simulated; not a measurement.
{"formula": "Y8RuGa2", "space_group": "C2/m", "property": "Bader charges", "method": {"name": "r²SCAN, with Bader's analysis of an all-electron density by linearised augmented plane waves (LAPW), on the structure that was relaxed by PAW", "program": "The DFT code, after a first analysis in the DFT code", "known_error": "LAPW is used since a first analysis by PAW showed a very flat density between the atoms. There a small change of the density can create, remove or multiply the electrons outside the atoms, and the DFT code warns that even a small error or strain can change an atom's charge by over 1 e. We give no figure for LAPW's own error, and these values are for one functional, one volume and one k-mesh, and for its default basis. A larger basis can still change or remove a faint maximum."}, "notes": ["Sites are numbered by element in the order of the structure's list, and are given only where an element's atoms differ by 0.05 e or more.", "A Bader charge is not an oxidation state: in a salt it's usually smaller, and in an alloy it also counts how the atoms share the space.", "Our own script averages the atoms' charges, and gives any maximum of the density on a bond between two like atoms of a non-metal or metalloid to those atoms.", "Electrons between the atoms, as in an electride, count as an atom's unless the density has a maximum there."], "caution": "The crystal's structure or ground state is in some doubt; see the notes after the results.", "structure": {"cell": {"a": 18.289, "b": 4.985, "c": 6.653, "beta": 104.05}, "sites": [["Y", "4i", 0.0879, 0, 0.4467], ["Y", "4i", 0.1542, 0, 0.9728], ["Y", "4i", 0.2928, 0, 0.6813], ["Y", "4i", 0.4748, 0, 0.2106], ["Ru", "2a", 0, 0, 0], ["Ga", "4i", 0.3135, 0, 0.256]], "relaxed_in": "r²SCAN", "starting_structure": "a calculated one from the Alexandria database"}, "values": {"mean_charges_e": {"Y": 1.08, "Ru": -3.45, "Ga": -2.52}, "charges_of_unlike_sites_e": {"Y1": 0.91, "Y2": 1.21, "Y3": 1.15, "Y4": 1.07}, "mean_basin_volumes_Å3": {"Y": 21.5, "Ru": 43.4, "Ga": 38.6}, "electrons_outside_the_atoms_per_formula_unit": 0.17}, "ground_state": {"method": "r²SCAN", "program": "dft", "energy_above_hull_meV_per_atom": 76, "magnetic_order": "ferromagnetic", "kind_of_order_is_decided_in_this_method": false}, "notes_on_the_results": {"notes": ["The density has maxima away from the nuclei, whose 0.17 electrons per formula unit belong to no atom.", "Those maxima are faint: on the way to a nearby nucleus the density falls by at most 0.038%. The charges of a formula unit's atoms add up to the electrons outside the atoms, and so depend on them too.", "A run by PAW on the same build, with a cutoff of 700 eV, has 0.18 electrons per formula unit outside the atoms, and the same charges within 0.01 e.", "The LAPW run was spin-polarised, and its cell of 11 atoms ended with an absolute magnetisation of 1.70 μB, for the first analysis's 1.66. Its warning lost_moment compares with the moments that it began with.", "The remaining notes are on the crystal's structure and ground state.", "The magnetic order is undecided, since the lowest states are too close to rank with confidence. DFT often gives a metal weak moments that the real one lacks, so this one's may not be real."]}, "run_times": {"this_property": ["r²SCAN single point with Bader charges (11 atoms, 320 k-points, spin-polarised): 50 s on 16 vCPUs (AMD EPYC).", "r²SCAN all-electron LAPW single point with Bader charges (11 atoms, 320 k-points, spin-polarised): 26 min on 4 vCPUs (Intel Xeon).", "r²SCAN single point with Bader charges (11 atoms, 320 k-points, spin-polarised, 700 eV cutoff): 5.7 min on 4 vCPUs (Intel Xeon).", "Together these used 2.3 vCPU-hours."]}}